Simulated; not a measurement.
{"formula": "BaPtTeO6", "space_group": "P312", "property": "effective masses", "method": {"name": "r²SCAN without spin–orbit coupling or phonons, as the bare bands' conductivity masses, averaged over each edge's carriers at 300 K", "program": "The DFT code and BoltzTraP2 26.3.1"}, "notes": ["A carrier's mass is the harmonic mean over directions.", "The distance to the next band is the least at one k-point, among the states within 0.1 eV of the edge.", "Spin–orbit coupling on its heavy atoms can change the masses markedly.", "Coordinates of k are in the reciprocal axes of the conventional cell.", "The remaining notes are on the crystal's structure and ground state.", "In our tests on compounds of Rh, Ir, Pd, Pt or Au with oxygen or a halogen, the gap in r²SCAN was typically 30 to 50% narrower than HSE06's, which may itself be too wide.", "With spin–orbit coupling a gap in r²SCAN is usually too narrow, so it needn't be nearer the real one than the gap without."], "caution": "Some of these results are doubtful; see the notes after them.", "values": {"electron_mass_mₑ": 1.9, "electron_masses_by_direction_mₑ": {"in the ab plane": 1.4, "along c": 8.7}, "electron_density_of_states_mass_mₑ": 3.4, "effective_density_of_conduction_states_at_300_K_per_cm3": 1.5e+20, "conduction_bottom_at": "near k = (0.33, 0.33, 0.05)", "distance_to_the_next_conduction_band_eV": 0.58, "hole_mass_mₑ": 7.2, "hole_masses_by_direction_mₑ": {"in the ab plane": 8.6, "along c": 5.5}, "hole_density_of_states_mass_mₑ": 11, "effective_density_of_valence_states_at_300_K_per_cm3": 9.7e+20, "valence_top_at": "M", "distance_to_the_next_valence_band_eV": 0.09}, "structure": {"cell": {"a": 5.255, "c": 5.831}, "sites": [["Ba", "1a", 0, 0, 0], ["Pt", "1d", "1/3", "2/3", 0.5], ["Te", "1f", "2/3", "1/3", 0.5], ["O", "6l", 0.3773, 0.01, 0.6865]], "relaxed_in": "r²SCAN", "starting_structure": "a calculated one, made by putting other elements into a structure from the Materials Project or the Crystallography Open Database and relaxing it with the learned potential PET-OMat"}, "ground_state": {"method": "r²SCAN", "program": "dft", "energy_above_hull_meV_per_atom": 0, "magnetic_order": "none"}, "notes_on_the_results": {"notes": ["HSE06 puts the valence top near k = (0.33, 0.33, 0.05), so the holes' masses may differ from these."], "on_the_method": {"known_error": "We have no test on bands as narrow as its holes', whose masses depend strongly on the functional, and whose real carriers often hop as small polarons."}}, "run_times": {"this_property": ["r²SCAN single point with band energies, 3 runs (9 atoms, 81 k-points): from 14 s (bands at 1 k-point) to 21 s (bands at 55 k-points) on 4 vCPUs (AMD EPYC), summing to 51 s.", "r²SCAN single point with band energies, 3 runs (9 atoms, 81 k-points): from 17 s (bands at 320 k-points) to 28 s (bands at 236 k-points) on 16 vCPUs (AMD EPYC), summing to 66 s.", "BoltzTraP2, band interpolation and Boltzmann transport (9 atoms, 4 bands, 305 irreducible k-points): 6 s on 4 vCPUs (Intel Xeon).", "Together these used 21 vCPU-minutes."]}}